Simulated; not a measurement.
{"formula": "C20H6F8N6O6", "space_group": "P-1", "property": "Bader charges", "method": {"name": "r²SCAN+rVV10, with Bader's analysis of the density", "program": "our DFT code", "known_error": "In our tests on over 100 crystals, our DFT code's and VASP's mean charges of an element differed by 0.01 e in the median, and by about 0.3 e at most, in perchlorates, where our DFT code's match a calculation with all the electrons."}, "notes": ["Sites are numbered by element in the order of the structure's list, and are given only where an element's atoms differ by 0.05 e or more.", "A Bader charge is not an oxidation state: in a salt it's usually smaller, and in an alloy it also counts how the atoms share the space.", "Our own script averages the atoms' charges, and gives any maximum of the density on a bond between two like atoms of a non-metal or metalloid to those atoms.", "The remaining notes are on the crystal's structure and ground state.", "In a crystal of molecules, the gap in r²SCAN+rVV10 was typically 35 to 45% narrower than by G₀W₀ in our tests."], "values": {"mean_charges_e": {"C": 0.97, "H": 0.07, "O": -1.16, "N": -1.27, "F": -0.67}, "charges_of_unlike_sites_e": {"C1": 0.66, "C2": 1.82, "C3": 0.66, "C4": 0.62, "C5": 1.83, "C6": 1.83, "C7": 0.6, "C8": 0.65, "C9": 0.65, "C10": 0.41}, "mean_basin_volumes_Å3": {"C": 7.2, "H": 6.0, "O": 13.6, "N": 15.6, "F": 15.1}}, "structure": {"cell": {"a": 7.022, "b": 8.297, "c": 9.289, "alpha": 89.7, "beta": 103.02, "gamma": 112.37}, "sites": [["C", "2i", 0.0297, 0.1472, 0.2878], ["C", "2i", 0.0217, 0.1994, 0.852], ["C", "2i", 0.0795, 0.2672, 0.4068], ["C", "2i", 0.175, 0.0788, 0.2669], ["C", "2i", 0.2212, 0.4638, 0.9647], ["C", "2i", 0.2366, 0.3953, 0.7388], ["C", "2i", 0.2743, 0.3176, 0.5091], ["C", "2i", 0.3706, 0.1315, 0.3673], ["C", "2i", 0.4195, 0.2496, 0.4884], ["C", "2i", 0.4206, 0.7508, 0.076], ["H", "2i", 0.3344, 0.8145, 1.0008], ["H", "2i", 0.4683, 0.8121, 0.1882], ["H", "2i", 0.4434, 0.2457, 0.9634], ["O", "2i", 0.1278, 0.9621, 0.1465], ["O", "2i", 0.2802, 0.5726, 0.0838], ["O", "2i", 0.3312, 0.4423, 0.6253], ["N", "2i", 0.08, 0.3032, 0.9742], ["N", "2i", 0.0921, 0.2348, 0.7296], ["N", "2i", 0.3055, 0.5185, 0.8493], ["F", "2i", 0.06, 0.6677, 0.5745], ["F", "2i", 0.1619, 0.9092, 0.8043], ["F", "2i", 0.3914, 0.7006, 0.4162], ["F", "2i", 0.5115, 0.0668, 0.3496]], "relaxed_in": "r²SCAN+rVV10", "starting_structure": "a measured one from the Crystallography Open Database"}, "ground_state": {"method": "r²SCAN+rVV10", "program": "our DFT code", "energy_above_hull_meV_per_atom": 334, "magnetic_order": "none"}, "notes_on_the_results": {"notes": ["The basins leave out 2% of the cell, where the density is under 0.001 electrons per bohr³.", "The remaining notes are on the crystal's structure and ground state.", "Its volume ends 6% smaller than in the measured structure from which it began. The calculation leaves out thermal and zero-point expansion."]}, "run_times": {"this_property": ["Our DFT code, r²SCAN+rVV10 single point with Bader charges (46 atoms, 90 k-points): 41 s on 16 vCPUs (Intel Xeon)."]}}